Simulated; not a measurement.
{"formula": "Cu3Se2S", "space_group": "Cc", "property": "plasma frequency and Fermi velocity", "method": {"name": "r²SCAN", "program": "The DFT code and BoltzTraP2 26.3.1", "known_error": "In our tests on 28 metals, its plasma frequencies missed the measured ones by 13% in the median and were mostly too high, most of all in the magnets Fe and FeSn, at 1.7 and 2.6 times the measured."}, "notes": ["BoltzTraP2 interpolated the bands from 16422 irreducible k-points. The sums over the Fermi surface are at 300 K, without spin–orbit coupling. The plasma frequency is Drude's, unscreened. All electrons are taken to have one mean free path λ, which isn't calculated. Correlations that make electrons heavier are left out."], "caution": "The crystal's structure or ground state is in some doubt; see the notes after the results.", "structure": {"cell": {"a": 6.574, "b": 11.315, "c": 6.571, "beta": 110.1}, "sites": [["Cu", "4a", 0, 0.0756, 0], ["Cu", "4a", 0.0044, 0.2415, 0.5165], ["Cu", "4a", 0.0278, 0.4165, 0.0162], ["Se", "4a", 0.384, 0.0833, 0.134], ["Se", "4a", 0.3864, 0.2512, 0.6343], ["S", "4a", 0.3876, 0.4187, 0.1383]], "relaxed_in": "r²SCAN", "starting_structure": "a calculated one from the Alexandria database"}, "values": {"plasma_frequency_eV": 4.91, "rms_fermi_velocity_1e5_m_per_s": 4.67, "resistivity_times_mean_free_path_1e-16_ohm_m2": 10.2, "lowest_plasma_frequency_eV": 4.83, "highest_plasma_frequency_eV": 5.04, "resistivity_times_mean_free_path_along_best_axis_1e-16_ohm_m2": 9.83, "resistivity_times_mean_free_path_along_worst_axis_1e-16_ohm_m2": 10.4}, "ground_state": {"method": "r²SCAN", "program": "dft", "energy_above_hull_meV_per_atom": 19, "magnetic_order": "none"}, "notes_on_the_results": {"notes": ["The plasma frequency is 5.04 eV at 8° from [101], 4.86 along b and 4.83 at 8° from [10−1], with a root mean square of 4.91. On their own k-mesh, these sums have 0.81 states per eV and atom at the Fermi level.", "The resistivity times λ is 9.83 × 10⁻¹⁶ Ω m² at 14° from [101], 10.3 along b and 10.4 at 14° from [10−1], with a harmonic mean of 10.2.", "The remaining notes are on the crystal's structure and ground state.", "The crystal lies 19 meV per atom above another structure of this formula, one from OQMD in space group Cmcm."]}, "run_times": {"this_property": ["r²SCAN single point with band energies, 36 runs (12 atoms, 6×6×6 k-mesh): from 17 s (bands at 94 k-points) to 2.9 min (bands at 912 k-points) on 16 vCPUs, summing to 53 min.", "BoltzTraP2, band interpolation and Boltzmann transport, 4 runs (12 atoms, 8 bands): from 4 s (94 irreducible k-points) to 19 s (1,880 irreducible k-points) on 4 vCPUs (AMD EPYC), summing to 33 s.", "BoltzTraP2, band interpolation and Boltzmann transport, 2 runs (12 atoms, 8 bands): 81 s (5,700 irreducible k-points) and 17 min (16,422 irreducible k-points) on 32 vCPUs.", "Together these used 24 vCPU-hours."]}}